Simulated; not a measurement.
{"formula": "C14H14IN3O3S", "space_group": "P-1", "property": "effective masses", "method": {"name": "r²SCAN+rVV10 without spin–orbit coupling or phonons, as the bare bands' conductivity masses, averaged over each edge's carriers at 300 K", "program": "The DFT code and BoltzTraP2 26.3.1"}, "notes": ["A carrier's mass is the harmonic mean over directions.", "The distance to the next band is the least at one k-point, among the states within 0.1 eV of the edge.", "A density-of-states mass gives the effective density of states at 300 K, and can lie under the conductivity mass where a band isn't parabolic.", "Values are capped at 50 mₑ. A heavier mass is only rough, and the interpolation's noise can make it far too light.", "Coordinates of k are in the reciprocal axes of the conventional cell.", "The remaining notes are on the crystal's structure and ground state.", "In a crystal of molecules, the gap in r²SCAN+rVV10 was typically 35 to 45% narrower than by G₀W₀ in our tests."], "values": {"electron_mass_mₑ": 39, "electron_masses_by_direction_mₑ": {"along b": 22, "at 3° from the normal to the bc plane": 38, "at 4° from the normal to the ab plane": "over 50"}, "electron_density_of_states_mass_mₑ": 12, "effective_density_of_conduction_states_at_300_K_per_cm3": 1.1e+21, "conduction_bottom_at": "zone-boundary point k = (0.5, 0, 0.5)", "distance_to_the_next_conduction_band_eV": 0.03, "hole_mass_mₑ": 9.0, "hole_masses_by_direction_mₑ": {"at 18° from a": 4.3, "at 21° from the normal to the ac plane": 11, "normal to the ab plane": "over 50"}, "hole_density_of_states_mass_mₑ": 6.7, "effective_density_of_valence_states_at_300_K_per_cm3": 4.3e+20, "valence_top_at": "zone-boundary point k = (0.5, 0, 0)", "distance_to_the_next_valence_band_eV": 0.04}, "structure": {"cell": {"a": 7.672, "b": 7.934, "c": 12.562, "alpha": 77.8, "beta": 88.14, "gamma": 84.48}, "sites": [["C", "2i", 0.0272, 0.4159, 0.3072], ["C", "2i", 0.0565, 0.2808, 0.3971], ["C", "2i", 0.0963, 0.7244, 0.2145], ["C", "2i", 0.1066, 0.5667, 0.3037], ["C", "2i", 0.1627, 0.2973, 0.4817], ["C", "2i", 0.2119, 0.581, 0.3884], ["C", "2i", 0.2222, 0.4825, 0.0115], ["C", "2i", 0.2322, 0.6381, 0.9404], ["C", "2i", 0.2423, 0.4489, 0.479], ["C", "2i", 0.2495, 0.9543, 0.7871], ["C", "2i", 0.332, 0.6452, 0.8429], ["C", "2i", 0.3956, 0.3354, 0.9002], ["C", "2i", 0.4143, 0.4855, 0.8251], ["C", "2i", 0.4443, 0.795, 0.6695], ["H", "2i", -0.002, 0.1606, 0.4022], ["H", "2i", 0.0544, 0.5946, 0.7594], ["H", "2i", 0.109, 0.9558, 0.7734], ["H", "2i", 0.1456, 0.4749, 0.0859], ["H", "2i", 0.1611, 0.7511, 0.9614], ["H", "2i", 0.185, 0.1896, 0.5505], ["H", "2i", 0.3021, 0.0626, 0.7319], ["H", "2i", 0.2659, 0.971, 0.8701], ["H", "2i", 0.3254, 0.4595, 0.5449], ["H", "2i", 0.3885, 0.7165, 0.6196], ["H", "2i", 0.4424, 0.927, 0.6228], ["H", "2i", 0.456, 0.2121, 0.8871], ["H", "2i", 0.4192, 0.2542, 0.3131], ["H", "2i", 0.4889, 0.4773, 0.7517], ["O", "2i", 0.0087, 0.7438, 0.1327], ["O", "2i", 0.2233, 0.8958, 0.4289], ["O", "2i", 0.4823, 0.769, 0.3448], ["N", "2i", 0.2005, 0.8442, 0.2366], ["N", "2i", 0.3028, 0.333, 0.9931], ["N", "2i", 0.3443, 0.7943, 0.7698], ["S", "2i", 0.2935, 0.7865, 0.3565], ["I", "2i", 0.2559, 0.09, 0.1118]], "relaxed_in": "r²SCAN+rVV10", "starting_structure": "a measured one from the Crystallography Open Database"}, "ground_state": {"method": "r²SCAN+rVV10", "program": "dft", "energy_above_hull_meV_per_atom": 273, "magnetic_order": "none"}, "notes_on_the_results": {"notes": ["The conduction band comes within 0.02 eV of its bottom at the zone-boundary point k = (0.5, 0, 0) too.", "Electrons, whose edge lies at the zone-boundary point k = (0.5, 0, 0.5): 21.8 mₑ along b, 38.3 at 3° from the normal to the bc plane and 200 at 4° from the normal to the ab plane, with a harmonic mean of 38.9. Their band comes within 0.02 eV of that edge at the zone-boundary point k = (0.5, 0, 0), where the gap counts as direct. Their density-of-states mass, with all bands and valleys, is 12.1 mₑ. At the edge's own wavevector, the next band lies 0.13 eV higher. Among the states within 0.1 eV of the edge, that vertical distance falls to about 0.03 eV.", "Holes, whose edge lies at the zone-boundary point k = (0.5, 0, 0): 4.30 mₑ at 18° from a, 10.7 at 21° from the normal to the ac plane and 190 normal to the ab plane, with a harmonic mean of 9.04. Their density-of-states mass, with all bands and valleys, is 6.69 mₑ. At the edge's own wavevector, the next band lies 0.21 eV lower. Among the states within 0.1 eV of the edge, that vertical distance falls to about 0.04 eV."], "on_the_method": {"known_error": "We have no test on crystals of molecules or on bands as narrow as its electrons' and holes', whose masses depend strongly on the functional, and whose real carriers often hop as small polarons."}}, "run_times": {"this_property": ["r²SCAN+rVV10 single point with band energies, 4 runs (72 atoms, 18 k-points): from 43 s (bands at 43 k-points) to 2.3 min (bands at 320 k-points) on 16 vCPUs (Intel Xeon), summing to 6.0 min.", "BoltzTraP2, band interpolation and Boltzmann transport (72 atoms, 5 bands, 201 irreducible k-points): 2 s on 4 vCPUs (Intel Xeon).", "Together these used 97 vCPU-minutes."]}}